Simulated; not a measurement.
{"formula": "VCo5Ga2", "space_group": "I4/mmm", "property": "magnetocrystalline anisotropy and orbital moments", "method": {"name": "r²SCAN with spin–orbit coupling, in the projected form, by second variation, summed by tetrahedra, without the spins' canting", "program": "dft", "known_error": "On 20 ferromagnetic metals in our tests, given their measured structures and orders, it had the measured easy direction for 16 and the anisotropy constant within a factor of two for 10, but another order can reverse its sign. r²SCAN has no unique form for spins that can tilt. On 60 random magnets with small cells, in the DFT code but with smearing, older PAW data and coarser k-meshes, the spin–orbit part in its multicollinear form, which we trust less, differed from the projected form's by a median of 21%, and had the other sign for 6."}, "notes": ["The anisotropy is for 0 K, and includes the dipolar energy. We haven't tested the orbital moments against measurements.", "An element's sites are numbered as they come in the structure.", "The remaining notes are on the crystal's structure and ground state.", "r²SCAN puts the magnetic metals Cr, Fe and Co too low in energy beside many of their compounds, so one that has been made can seem unstable, most of all where that element is among its competing phases.", "r²SCAN can give a metal moments that are too large, or that the real one lacks, and can choose the wrong order."], "caution": "Some of these results are doubtful; see the notes after them.", "structure": {"cell": {"a": 4.059, "c": 11.315}, "sites": [["V", "2a", 0, 0, 0], ["Co", "2b", 0, 0, 0.5], ["Co", "8g", 0, 0.5, 0.1196], ["Ga", "4e", 0, 0, 0.2516]], "relaxed_in": "r²SCAN", "starting_structure": "a calculated one from the Alexandria database"}, "values": {"anisotropy_constant_MJ_per_m3": -0.0088, "anisotropy_energy_meV_per_magnetic_atom": -0.001, "easy_plane_at_right_angles_to": "c", "direction_is_clear_of_the_k_point_error": false, "spin_magnetisation_T": 0.91, "orbital_moments_μB": {"spins along c": {"V": 0.012, "Co1": 0.082, "Co2": 0.048}, "spins along a": {"V": 0.01, "Co1": 0.094, "Co2": 0.042}}}, "ground_state": {"method": "r²SCAN", "program": "dft", "energy_above_hull_meV_per_atom": 76, "magnetic_order": "ferromagnetic"}, "notes_on_the_results": {"notes": ["Spin–orbit coupling is added to the collinear state by second variation. In r²SCAN the spin moments within atomic spheres are V 0.13, Co1 2.18, Co2 1.39, Ga −0.03 μB.", "The spins come out lying in the plane at right angles to c. Along c they cost 0.0010 meV per magnetic atom more, so K = −0.0088 MJ/m³, to within about 0.0125 from the k-points and how they are summed. K is too near its error, so which direction is easier isn't settled.", "In meV per magnetic atom, the energy along a less that along c is made of +0.0043 from spin–orbit coupling in second variation with smearing, −0.0012 from removing the smearing and −0.0041 from the dipolar fields between the atoms (without a sample's shape). Half the change in each element's spin–orbit energy is V +0.0047, Co +0.0017, Ga −0.0025. That splits what two elements cause together equally between them, and would add up to the first part if second order were exact.", "Orbital moments are means over a site's atoms, projected on orthogonalised (Löwdin) atomic orbitals, in second variation, and positive where parallel to the atom's spin.", "The anisotropy field 2|K|/M would be 0.0243 T, but no field, magnetic hardness or energy product is given as a value, since K's sign isn't settled.", "The dipolar part is summed over the spin density of the run without spin–orbit coupling. It leaves out each atom's field on itself, taking an atom to be all the points that lie nearest to it. With touching spheres as the atoms, it would be −0.0042 meV per magnetic atom, in place of −0.0041.", "In its projected form, r²SCAN sees the spin density only along the direction that is being tested, so a tilt of the spins away from that direction has no exchange field. Symmetry lets the spins cant when they lie along some of these directions. The projected form leaves out the energy of that canting, which can exceed the whole anisotropy, and reverse its sign.", "The finest k-mesh has 4,096 points. The directions' energies are summed on it by tetrahedra, which have no smearing but converge more slowly with the k-mesh. The density, the spin and orbital moments and the elements' shares have a Gaussian smearing of 0.1 eV. The PAW data and the cutoff, of 561 eV, are the defaults of the DFT code.", "The remaining notes are on the crystal's structure and ground state.", "The crystal's relaxation moved far from the starting structure."]}, "run_times": {"this_property": ["r²SCAN single point (8 atoms, 512 k-points, spin-polarised): 30 s on 4 vCPUs (Intel Xeon).", "NumPy and SciPy, dipolar sum over the spin density: 4 s on 4 vCPUs (Intel Xeon).", "r²SCAN single point with force-theorem magnetic anisotropy, continued from the converged state, 2 runs (8 atoms, 512 k-points, spin-polarised): 72 s and 3.5 min (4,096-point k-mesh for the non-self-consistent bands) on 4 vCPUs (Intel Xeon).", "Together these used 21 vCPU-minutes."]}}